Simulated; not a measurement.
{"series": "The ions of MoH2Clₙ, in the gas", "what_changes": "the number of Cl ligands, n", "about": "These values are gathered from the members' own records, and the series may have further members that aren't given here. A pair of members is compared in the methods that have both. The methods disagree on it if two put it in opposite orders, each by more than any stated margin, and it's otherwise too close to tell if one is within that margin. Signs are counted likewise. A percentage is null where the mean size is within the margin. Agreement between methods doesn't show that they're right.", "quantities": [{"quantity": "the vertical ionisation energy, in eV", "methods_and_checks": ["Single points in PySCF, in a triple-zeta basis with diffuse functions (quadruple zeta for CCSD(T)), on ωB97X-D3(BJ) structures, with a shared spin–orbit shift and, unless the value is vertical, zero-point energy. A member may never have been made. The check that follows covers only the members that are marked as within it. On 24 measured vertical ionisation energies of transition metals' compounds (d⁰ and d¹⁰ halides and oxides, metallocenes and two carbonyls), ωB97M-V is off by a mean of 0.22 eV (2.3%), which passes the limit of 5% that was set beforehand, as do its trends."], "members": [{"member": "MoH2", "ωB97M-V": 8.18, "PBE0-D3(BJ)": 8.33, "r²SCAN-D4": 8.42, "B2GP-PLYP-D3(BJ)": 8.24, "CCSD(T)": 8.27}, {"member": "MoH2Cl", "ωB97M-V": 8.97, "PBE0-D3(BJ)": 8.97, "r²SCAN-D4": 8.91, "B2GP-PLYP-D3(BJ)": 8.91, "CCSD(T)": 8.92}, {"member": "MoH2Cl2", "ωB97M-V": 9.13, "PBE0-D3(BJ)": 9.05, "r²SCAN-D4": 8.89, "B2GP-PLYP-D3(BJ)": 8.9, "CCSD(T)": 8.95}, {"member": "MoH2Cl3", "ωB97M-V": 9.14, "PBE0-D3(BJ)": 9.01, "r²SCAN-D4": 8.78, "B2GP-PLYP-D3(BJ)": 8.81, "CCSD(T)": 8.93}, {"member": "MoH2Cl4", "ωB97M-V": 10.39, "PBE0-D3(BJ)": 10.06, "r²SCAN-D4": 9.8, "B2GP-PLYP-D3(BJ)": 10.05, "CCSD(T)": 10.25}], "agreement": {"margin": 0.05, "all methods": {"on_each_member's_sign": {"agree": 5, "disagree": 0}, "on_each_pair's_order": {"agree": 7, "disagree": 1, "too_close_to_tell": 2}}, "PBE0-D3(BJ) against ωB97M-V": {"on_each_member's_sign": {"agree": 5, "disagree": 0}, "on_each_pair's_order": {"agree": 8, "disagree": 0, "too_close_to_tell": 2}, "mean_difference": -0.078, "mean_absolute_difference_as_percent_of_the_mean_size": 1.5, "mean_absolute_difference_in_changes_between_members_as_percent_of_their_mean_size": 23.7}, "r²SCAN-D4 against ωB97M-V": {"on_each_member's_sign": {"agree": 5, "disagree": 0}, "on_each_pair's_order": {"agree": 7, "disagree": 1, "too_close_to_tell": 2}, "mean_difference": -0.202, "mean_absolute_difference_as_percent_of_the_mean_size": 3.3, "mean_absolute_difference_in_changes_between_members_as_percent_of_their_mean_size": 42.7}, "B2GP-PLYP-D3(BJ) against ωB97M-V": {"on_each_member's_sign": {"agree": 5, "disagree": 0}, "on_each_pair's_order": {"agree": 7, "disagree": 1, "too_close_to_tell": 2}, "mean_difference": -0.18, "mean_absolute_difference_as_percent_of_the_mean_size": 2.2, "mean_absolute_difference_in_changes_between_members_as_percent_of_their_mean_size": 23.3}, "CCSD(T) against ωB97M-V": {"on_each_member's_sign": {"agree": 5, "disagree": 0}, "on_each_pair's_order": {"agree": 7, "disagree": 0, "too_close_to_tell": 3}, "mean_difference": -0.098, "mean_absolute_difference_as_percent_of_the_mean_size": 1.5, "mean_absolute_difference_in_changes_between_members_as_percent_of_their_mean_size": 15.9}}}, {"quantity": "the adiabatic ionisation energy, in eV", "methods_and_checks": ["Single points in PySCF, in a triple-zeta basis with diffuse functions (quadruple zeta for CCSD(T)), on ωB97X-D3(BJ) structures, with a shared spin–orbit shift and, unless the value is vertical, zero-point energy. A member may never have been made. Each ion has the lowest form that any start reached. Other isomers weren't searched for, and may lie lower. The check that follows covers only the members that are marked as within it. On 23 measured adiabatic ionisation energies of transition metals' compounds (small oxides, carbonyls, Cp compounds and three monofluorides), ωB97M-V is off by a mean of 0.22 eV (2.9%), which passes the limit of 5% that was set beforehand, as do its trends."], "members": [{"member": "MoH2", "note": "MoH2⁺ has 1 new H–H contact at a bonding distance (0.77 Å). So this value isn't comparable with an intact ion's.", "ωB97M-V": 7.0, "PBE0-D3(BJ)": 7.12, "r²SCAN-D4": 7.32, "B2GP-PLYP-D3(BJ)": 6.96, "CCSD(T)": 7.01}, {"member": "MoH2Cl", "note": "MoH2Cl⁺ has 1 new H–H contact at a bonding distance (0.78 Å). So this value isn't comparable with an intact ion's.", "ωB97M-V": 8.04, "PBE0-D3(BJ)": 8.05, "r²SCAN-D4": 8.21, "B2GP-PLYP-D3(BJ)": 7.99, "CCSD(T)": 8.05}, {"member": "MoH2Cl2", "note": "MoH2Cl2⁺ has 1 new H–H contact at a bonding distance (0.79 Å). So this value isn't comparable with an intact ion's. The methods disagree on the spin of MoH2Cl2⁺: the doublet is lower in r²SCAN-D4, by up to 0.07 eV. The relaxed MoH2Cl2⁺ is taken as the quartet in every method.", "ωB97M-V": 8.72, "PBE0-D3(BJ)": 8.67, "r²SCAN-D4": 8.77, "B2GP-PLYP-D3(BJ)": 8.68, "CCSD(T)": 8.75}, {"member": "MoH2Cl3", "note": "MoH2Cl3⁺ has 1 new H–H contact at a bonding distance (0.80 Å). So this value isn't comparable with an intact ion's.", "ωB97M-V": 8.44, "PBE0-D3(BJ)": 8.36, "r²SCAN-D4": 8.33, "B2GP-PLYP-D3(BJ)": 8.35, "CCSD(T)": 8.47}, {"member": "MoH2Cl4", "note": "MoH2Cl4⁺ has 2 stretched or broken Mo–H bonds (3.34, 3.35 Å) and 1 new H–H contact at a bonding distance (0.75 Å). Without the long bonds, its pieces are MoCl4 (Hirshfeld charge +0.98) and H2 (Hirshfeld charge +0.02). So this value isn't comparable with an intact ion's.", "ωB97M-V": 7.21, "PBE0-D3(BJ)": 7.19, "r²SCAN-D4": 7.15, "B2GP-PLYP-D3(BJ)": 7.1, "CCSD(T)": 7.27}], "agreement": {"margin": 0.05, "all methods": {"on_each_member's_sign": {"agree": 5, "disagree": 0}, "on_each_pair's_order": {"agree": 9, "disagree": 1}}, "PBE0-D3(BJ) against ωB97M-V": {"on_each_member's_sign": {"agree": 5, "disagree": 0}, "on_each_pair's_order": {"agree": 10, "disagree": 0}, "mean_difference": -0.004, "mean_absolute_difference_as_percent_of_the_mean_size": 0.7, "mean_absolute_difference_in_changes_between_members_as_percent_of_their_mean_size": 9.9}, "r²SCAN-D4 against ωB97M-V": {"on_each_member's_sign": {"agree": 5, "disagree": 0}, "on_each_pair's_order": {"agree": 9, "disagree": 1}, "mean_difference": 0.074, "mean_absolute_difference_as_percent_of_the_mean_size": 1.8, "mean_absolute_difference_in_changes_between_members_as_percent_of_their_mean_size": 23.3}, "B2GP-PLYP-D3(BJ) against ωB97M-V": {"on_each_member's_sign": {"agree": 5, "disagree": 0}, "on_each_pair's_order": {"agree": 10, "disagree": 0}, "mean_difference": -0.066, "mean_absolute_difference_as_percent_of_the_mean_size": 0.8, "mean_absolute_difference_in_changes_between_members_as_percent_of_their_mean_size": 4.1}, "CCSD(T) against ωB97M-V": {"on_each_member's_sign": {"agree": 5, "disagree": 0}, "on_each_pair's_order": {"agree": 10, "disagree": 0}, "mean_difference": 0.028, "mean_absolute_difference_as_percent_of_the_mean_size": 0.4, "mean_absolute_difference_in_changes_between_members_as_percent_of_their_mean_size": 2.6}}}, {"quantity": "the adiabatic electron affinity, in eV", "methods_and_checks": ["Single points in PySCF, in a triple-zeta basis with diffuse functions (quadruple zeta for CCSD(T)), on ωB97X-D3(BJ) structures, with a shared spin–orbit shift and, unless the value is vertical, zero-point energy. A member may never have been made. Each ion has the lowest form that any start reached. Other isomers weren't searched for, and may lie lower. The check that follows covers only the members that are marked as within it. On 36 measured adiabatic electron affinities of transition metals' compounds (mostly oxides and carbonyls, with only two halides), ωB97M-V is off by a mean of 0.20 eV (9.8%), which passes the limit of 12% that was set beforehand, as do its trends."], "members": [{"member": "MoH2", "ωB97M-V": 1.02, "PBE0-D3(BJ)": 0.99, "r²SCAN-D4": 0.97, "B2GP-PLYP-D3(BJ)": 0.93, "CCSD(T)": 1.07}, {"member": "MoH2Cl", "ωB97M-V": 1.96, "PBE0-D3(BJ)": 1.93, "r²SCAN-D4": 1.88, "B2GP-PLYP-D3(BJ)": 1.9, "CCSD(T)": 2.03}, {"member": "MoH2Cl2", "ωB97M-V": 2.47, "PBE0-D3(BJ)": 2.37, "r²SCAN-D4": 2.28, "B2GP-PLYP-D3(BJ)": 2.35, "CCSD(T)": 2.46}, {"member": "MoH2Cl3", "ωB97M-V": 2.7, "PBE0-D3(BJ)": 2.56, "r²SCAN-D4": 2.51, "B2GP-PLYP-D3(BJ)": 2.54, "CCSD(T)": 2.65}, {"member": "MoH2Cl4", "note": "MoH2Cl4⁻ has 1 new H–H contact at a bonding distance (0.83 Å). So this value isn't comparable with an intact ion's. ωB97M-V is 0.36 eV from CCSD(T) for this value, so the main value is unsure. In ωB97M-V the neutral is 0.92 eV lower at the anion's structure than at its own, so it has a lower form.", "ωB97M-V": 4.36, "PBE0-D3(BJ)": 3.96, "r²SCAN-D4": 3.62, "B2GP-PLYP-D3(BJ)": 3.79, "CCSD(T)": 4.0}], "agreement": {"margin": 0.05, "all methods": {"on_each_member's_sign": {"agree": 5, "disagree": 0}, "on_each_pair's_order": {"agree": 10, "disagree": 0}}, "PBE0-D3(BJ) against ωB97M-V": {"on_each_member's_sign": {"agree": 5, "disagree": 0}, "on_each_pair's_order": {"agree": 10, "disagree": 0}, "mean_difference": -0.14, "mean_absolute_difference_as_percent_of_the_mean_size": 5.6, "mean_absolute_difference_in_changes_between_members_as_percent_of_their_mean_size": 11.5}, "r²SCAN-D4 against ωB97M-V": {"on_each_member's_sign": {"agree": 5, "disagree": 0}, "on_each_pair's_order": {"agree": 10, "disagree": 0}, "mean_difference": -0.25, "mean_absolute_difference_as_percent_of_the_mean_size": 10.0, "mean_absolute_difference_in_changes_between_members_as_percent_of_their_mean_size": 20.1}, "B2GP-PLYP-D3(BJ) against ωB97M-V": {"on_each_member's_sign": {"agree": 5, "disagree": 0}, "on_each_pair's_order": {"agree": 10, "disagree": 0}, "mean_difference": -0.2, "mean_absolute_difference_as_percent_of_the_mean_size": 8.0, "mean_absolute_difference_in_changes_between_members_as_percent_of_their_mean_size": 14.7}, "CCSD(T) against ωB97M-V": {"on_each_member's_sign": {"agree": 5, "disagree": 0}, "on_each_pair's_order": {"agree": 10, "disagree": 0}, "mean_difference": -0.06, "mean_absolute_difference_as_percent_of_the_mean_size": 4.3, "mean_absolute_difference_in_changes_between_members_as_percent_of_their_mean_size": 12.9}}}, {"quantity": "the peak of the total cross section for ionisation by electrons, in Å²", "methods_and_checks": ["The binary-encounter-Bethe (BEB) model, on PySCF's Hartree–Fock orbitals with its threshold moved to DFT's ionisation energy, or on G₀W₀'s levels from ωB97X-D3(BJ). Both have core potentials beyond Ne. On 1 measured peak cross section of a transition metal's compound, BEB on Hartree–Fock's levels is off by 0.30 Å² (2.0%), but that is too few to judge."], "members": [{"member": "MoH2", "BEB on Hartree–Fock's levels": 6.77, "BEB on G₀W₀'s levels": 7.75}, {"member": "MoH2Cl", "BEB on Hartree–Fock's levels": 8.99, "BEB on G₀W₀'s levels": 10.3}, {"member": "MoH2Cl2", "BEB on Hartree–Fock's levels": 11.1, "BEB on G₀W₀'s levels": 12.9}, {"member": "MoH2Cl3", "BEB on Hartree–Fock's levels": 14.0, "BEB on G₀W₀'s levels": 16.2}, {"member": "MoH2Cl4", "BEB on Hartree–Fock's levels": 16.8, "BEB on G₀W₀'s levels": 19.7}], "agreement": {"BEB on G₀W₀'s levels against BEB on Hartree–Fock's levels": {"on_each_member's_sign": {"agree": 5, "disagree": 0}, "on_each_pair's_order": {"agree": 10, "disagree": 0}, "mean_difference": 1.84, "mean_absolute_difference_as_percent_of_the_mean_size": 15.9, "mean_absolute_difference_in_changes_between_members_as_percent_of_their_mean_size": 18.9}}}, {"quantity": "the mean static electronic polarisability, in Å³", "methods_and_checks": ["ωB97M-V without its VV10 term, in PySCF, with all electrons in x2c-TZVPPall and diffuse functions. The polarisability is the electronic part alone, from the dipole in small static fields. The check that follows covers only the members that are marked as within it. On 16 measured polarisabilities (of hydrides, halides, three metallocenes and OsO4), ωB97M-V is off by a mean of 0.31 Å³ (3.6%), which passes the limit of 6% that was set beforehand, as do its trends."], "members": [{"member": "MoH2", "ωB97M-V": 8.4}, {"member": "MoH2Cl", "ωB97M-V": 9.13}, {"member": "MoH2Cl2", "ωB97M-V": 11.0}, {"member": "MoH2Cl3", "ωB97M-V": 13.1}, {"member": "MoH2Cl4", "ωB97M-V": 16.6}]}]}